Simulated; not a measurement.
{"material": "amorphous Ca₀.₅P₀.₅O₁.₅N₀.₁₇ on Ge", "family": "amorphous insulators on silicon, germanium and other cubic channels", "design": {"channel": "Ge", "host": "Ca", "guest": "P", "share": 0.5, "nitrogen": 0.1}, "what": "one periodic stack of amorphous Ca₀.₅P₀.₅O₁.₅N₀.₁₇ and Ge(001), with two interfaces", "formula": "Ca26Ge88N10O92P26", "method": "A stack is periodic, with two abrupt interfaces on Ge(001), and has no native oxide, interlayer, hydrogen or fixed charge. The insulator has just enough extra anions to take the electrons of the faces' cut bonds. The insulator was melted and quenched between the faces by the learned potential PET-MAD, with every mass set to 25 u, under restraints that keep the channel whole, its back bonds free of anions, the anions apart and the film unpolarised. Then r²SCAN relaxed it for up to about eight steps at one k-point, with the channel's inner planes held, and lined up the two sides by the potentials at their atoms. The insulator's edges are medians over 6 cells of the glass alone, which PET-MAD quenched and r²SCAN relaxed. They are from PBE0 with 1/ε∞ of exact exchange, in one snapshot of PET-MAD's zero-point and 300 K vibrations. The channel's edges are HSE06's at r²SCAN's lattice, with the valence edge raised as spin–orbit coupling raises r²SCAN's. The code is our DFT code, but for the channel's lattice and spin–orbit shift and the glass's ε∞, which are VASP's.", "check_against_measurements": {"summary": "This method failed its check, against internal photoemission from one group on 12 channels and photoemission from seven groups on silicon. Between channels, a change in the insulator's conduction edge over the channel's valence edge was 0.68 eV off (root mean square), where 0.5 was allowed and predicting no change gives 0.70. A change of insulator was 0.69 eV off for electrons, against 0.64, and 0.87 for holes, against 0.92. Without silica, both were about twice as far off as predicting no change. Against internal photoemission, the conduction edges of insulators other than silica lay 0.5 eV too low on silicon, on average, and 0.5 eV too high on germanium. Barriers for holes were 0.7 eV too high on average, and Al₂O₃'s and HfO₂'s on silicon 0.9 to 2.3 eV too high. Nine of the alloy channels weren't compared, SiGe among them. The channel's gap, which the barrier for electrons subtracts, is unchecked, as are the density, the permittivity and the bonds.", "properties": {}}, "caveats": ["The potential feels no long-range field, and it sets where the ions near the interface end up, and so the interface's dipole. Melting eight pairs again in r²SCAN moved their mean barriers by up to 0.7 eV, and the standard errors leave that out.", "A stack has a gap if r²SCAN gives it over 0.3 eV at its one k-point. The others are averaged in, and the mean is unsound if they are the majority.", "By our own rule, a cell is partly crystallised if its cations' strongest Bragg peak is over half a perfect crystal's. Glassy ones have 0.15 to 0.4 of it, and some lie between.", "The hybrid's gaps of these glasses can miss those of real films by about 2 eV either way. Silica's is 9.9 eV against a measured 8.9 (Afanas'ev and Stesmans, 2000)."], "this_stack": {"electron_barrier_ev": 3.901, "hole_barrier_ev": 3.145, "r2scan_gap_at_one_k_point_ev": 0.048}, "mean_of_all_stacks": {"electron_barrier_ev": 4.01, "hole_barrier_ev": 3.037, "percent_with_a_gap": 50.0}, "partly_crystallised": false, "strongest_bragg_peak_of_the_cations": 0.198, "mean_atom_of_the_channel_faces": {"bonds_to_insulator_anions": 2.0, "bonds_to_insulator_cations": 0.062, "bonds_along_the_face": 0.0, "share_with_under_four_bonds": 0.0}, "largest_force_left_ev_angstrom": 0.265, "quench_ps": 13.8, "structure_from_learned_potential": {"lattice_angstrom": [[11.361, 0.0, 0.0], [0.0, 11.361, 0.0], [0.0, 0.0, 34.119]], "sites_fractional": [["Ge", 0.9737, 0.9836, 0.4199], ["Ge", 0.2569, 0.2643, 0.4151], ["Ge", 0.0346, 0.5358, 0.4167], ["Ge", 0.2431, 0.7465, 0.4096], ["Ge", 0.4476, 0.9571, 0.4178], ["Ge", 0.7405, 0.24, 0.4056], ["Ge", 0.4668, 0.4775, 0.4196], ["Ge", 0.7562, 0.7609, 0.4162], ["Ge", 0.1253, 0.3807, 0.3743], ["Ge", 0.3663, 0.1197, 0.3758], ["Ge", 0.116, 0.8817, 0.375], ["Ge", 0.3734, 0.6169, 0.3732], ["Ge", 0.6116, 0.381, 0.3744], ["Ge", 0.8754, 0.1144, 0.3716], ["Ge", 0.6113, 0.8685, 0.3767], ["Ge", 0.8742, 0.6245, 0.3761], ["Ge", 0.9994, 0.2504, 0.334], ["Ge", 0.2454, 0.9991, 0.3332], ["Ge", 0.9971, 0.75, 0.3337], ["Ge", 0.2476, 0.4991, 0.3316], ["Ge", 0.4966, 0.2447, 0.3339], ["Ge", 0.7417, 0.9928, 0.3334], ["Ge", 0.4968, 0.7448, 0.3332], ["Ge", 0.7487, 0.4988, 0.3344], ["Ge", 0.125, 0.125, 0.2914], ["Ge", 0.375, 0.375, 0.2914], ["Ge", 0.125, 0.625, 0.2914], ["Ge", 0.375, 0.875, 0.2914], ["Ge", 0.625, 0.125, 0.2914], ["Ge", 0.875, 0.375, 0.2914], ["Ge", 0.625, 0.625, 0.2914], ["Ge", 0.875, 0.875, 0.2914], ["Ge", 0.0, 0.0, 0.2497], ["Ge", 0.25, 0.25, 0.2497], ["Ge", 0.0, 0.5, 0.2497], ["Ge", 0.25, 0.75, 0.2497], ["Ge", 0.5, 0.0, 0.2497], ["Ge", 0.75, 0.25, 0.2497], ["Ge", 0.5, 0.5, 0.2497], ["Ge", 0.75, 0.75, 0.2497], ["Ge", 0.125, 0.375, 0.2081], ["Ge", 0.375, 0.125, 0.2081], ["Ge", 0.125, 0.875, 0.2081], ["Ge", 0.375, 0.625, 0.2081], ["Ge", 0.625, 0.375, 0.2081], ["Ge", 0.875, 0.125, 0.2081], ["Ge", 0.625, 0.875, 0.2081], ["Ge", 0.875, 0.625, 0.2081], ["Ge", 0.0, 0.25, 0.1665], ["Ge", 0.25, 0.0, 0.1665], ["Ge", 0.0, 0.75, 0.1665], ["Ge", 0.25, 0.5, 0.1665], ["Ge", 0.5, 0.25, 0.1665], ["Ge", 0.75, 0.0, 0.1665], ["Ge", 0.5, 0.75, 0.1665], ["Ge", 0.75, 0.5, 0.1665], ["Ge", 0.125, 0.125, 0.1249], ["Ge", 0.375, 0.375, 0.1249], ["Ge", 0.125, 0.625, 0.1249], ["Ge", 0.375, 0.875, 0.1249], ["Ge", 0.625, 0.125, 0.1249], ["Ge", 0.875, 0.375, 0.1249], ["Ge", 0.625, 0.625, 0.1249], ["Ge", 0.875, 0.875, 0.1249], ["Ge", 0.0015, 0.9988, 0.0822], ["Ge", 0.2585, 0.249, 0.0821], ["Ge", 0.0023, 0.4984, 0.0842], ["Ge", 0.261, 0.7474, 0.0802], ["Ge", 0.5073, 0.996, 0.0813], ["Ge", 0.7574, 0.2464, 0.0818], ["Ge", 0.501, 0.499, 0.0796], ["Ge", 0.7569, 0.7477, 0.0836], ["Ge", 0.1316, 0.3813, 0.0438], ["Ge", 0.3932, 0.1303, 0.0396], ["Ge", 0.1408, 0.8863, 0.0417], ["Ge", 0.3892, 0.6283, 0.0333], ["Ge", 0.6341, 0.3695, 0.0391], ["Ge", 0.8833, 0.1243, 0.0383], ["Ge", 0.6471, 0.8772, 0.0408], ["Ge", 0.8909, 0.6319, 0.0428], ["Ge", 0.0356, 0.2357, 0.0018], ["Ge", 0.2522, 0.0254, 0.9981], ["Ge", 0.0312, 0.7478, 0.002], ["Ge", 0.2244, 0.5189, 0.9964], ["Ge", 0.5429, 0.2229, 0.9934], ["Ge", 0.7378, 0.0243, 0.9937], ["Ge", 0.5563, 0.7447, 0.993], ["Ge", 0.7522, 0.5177, 0.0026], ["N", 0.1955, 0.3176, 0.7388], ["P", 0.7825, 0.521, 0.595], ["O", 0.4831, 0.9468, 0.5619], ["O", 0.1753, 0.028, 0.6106], ["Ca", 0.6374, 0.4235, 0.8495], ["Ca", 0.7623, 0.1486, 0.857], ["P", 0.1839, 0.4699, 0.91], ["O", 0.2424, 0.7608, 0.8601], ["Ca", 0.9233, 0.3614, 0.799], ["O", 0.4932, 0.0154, 0.4656], ["O", 0.9007, 0.3045, 0.5045], ["O", 0.647, 0.9594, 0.7908], ["O", 0.6324, 0.6855, 0.818], ["O", 0.8178, 0.9706, 0.9503], ["O", 0.7175, 0.4005, 0.776], ["O", 0.7053, 0.0268, 0.4893], ["O", 0.9569, 0.9151, 0.896], ["O", 0.8504, 0.8589, 0.7451], ["O", 0.5028, 0.3141, 0.9507], ["P", 0.5029, 0.7157, 0.8127], ["O", 0.06, 0.5254, 0.9148], ["O", 0.3661, 0.3642, 0.4326], ["P", 0.2024, 0.3431, 0.6934], ["Ca", 0.7967, 0.8176, 0.8099], ["O", 0.7128, 0.5114, 0.5571], ["O", 0.9454, 0.5959, 0.7634], ["Ca", 0.0079, 0.7054, 0.8953], ["O", 0.755, 0.4513, 0.4792], ["O", 0.8861, 0.9871, 0.8323], ["Ca", 0.2432, 0.8779, 0.8078], ["O", 0.8676, 0.8687, 0.4247], ["O", 0.6117, 0.4953, 0.698], ["P", 0.4885, 0.2708, 0.905], ["O", 0.5279, 0.3219, 0.5805], ["O", 0.1088, 0.9825, 0.8461], ["O", 0.8027, 0.4852, 0.9511], ["O", 0.3801, 0.9587, 0.6697], ["O", 0.9848, 0.0103, 0.4695], ["O", 0.1763, 0.2025, 0.4513], ["P", 0.5524, 0.9603, 0.8227], ["O", 0.8544, 0.9096, 0.6736], ["P", 0.8862, 0.8129, 0.7043], ["O", 0.3975, 0.1734, 0.9048], ["P", 0.4062, 0.7456, 0.7353], ["O", 0.2955, 0.0022, 0.9505], ["O", 0.4788, 0.5051, 0.6389], ["O", 0.9758, 0.4743, 0.4623], ["O", 0.6925, 0.8476, 0.5635], ["O", 0.9215, 0.3672, 0.7208], ["O", 0.4238, 0.634, 0.8408], ["O", 0.1889, 0.4711, 0.6818], ["P", 0.6887, 0.2707, 0.7701], ["O", 0.1596, 0.3468, 0.8907], ["O", 0.536, 0.153, 0.6293], ["Ca", 0.7895, 0.5276, 0.7254], ["O", 0.8164, 0.3444, 0.8536], ["O", 0.1319, 0.6403, 0.9851], ["O", 0.2794, 0.5749, 0.59], ["Ca", 0.3868, 0.0374, 0.6103], ["O", 0.034, 0.0273, 0.955], ["O", 0.1343, 0.6933, 0.7833], ["N", 0.4586, 0.6747, 0.7699], ["O", 0.8153, 0.7026, 0.6926], ["O", 0.0936, 0.2589, 0.8011], ["O", 0.0009, 0.2777, 0.9554], ["P", 0.957, 0.7174, 0.571], ["Ca", 0.125, 0.6246, 0.7201], ["O", 0.0199, 0.7877, 0.6999], ["O", 0.425, 0.1757, 0.7518], ["Ca", 0.9372, 0.3675, 0.9047], ["O", 0.8079, 0.6734, 0.9103], ["N", 0.2598, 0.4563, 0.9497], ["O", 0.9568, 0.7082, 0.8284], ["Ca", 0.0624, 0.1635, 0.5], ["Ca", 0.3469, 0.889, 0.5148], ["N", 0.3723, 0.8843, 0.7428], ["N", 0.2564, 0.5402, 0.8766], ["O", 0.8557, 0.6444, 0.5932], ["P", 0.95, 0.932, 0.9437], ["P", 0.6013, 0.2543, 0.61], ["Ca", 0.916, 0.2426, 0.6132], ["P", 0.9871, 0.0116, 0.8607], ["O", 0.9596, 0.8282, 0.5953], ["O", 0.7866, 0.1904, 0.785], ["O", 0.6557, 0.2329, 0.7292], ["O", 0.3659, 0.2633, 0.8172], ["O", 0.6386, 0.1377, 0.4294], ["O", 0.5115, 0.5465, 0.4605], ["Ca", 0.6332, 0.615, 0.5034], ["N", 0.6226, 0.1059, 0.9705], ["O", 0.209, 0.757, 0.6222], ["P", 0.3224, 0.6638, 0.875], ["Ca", 0.7499, 0.0365, 0.7334], ["O", 0.3053, 0.2882, 0.6702], ["O", 0.8583, 0.3136, 0.4325], ["O", 0.6087, 0.2362, 0.8888], ["P", 0.9678, 0.2531, 0.7035], ["P", 0.1765, 0.1157, 0.5759], ["O", 0.237, 0.7592, 0.5484], ["O", 0.6227, 0.3389, 0.6479], ["Ca", 0.3929, 0.687, 0.6451], ["O", 0.318, 0.6765, 0.7103], ["O", 0.2087, 0.0508, 0.5375], ["P", 0.0244, 0.6287, 0.7995], ["N", 0.7036, 0.5517, 0.6323], ["Ca", 0.6913, 0.3212, 0.5318], ["O", 0.5583, 0.0055, 0.709], ["Ca", 0.2259, 0.3976, 0.8272], ["P", 0.4477, 0.1902, 0.7942], ["P", 0.6066, 0.0987, 0.4732], ["O", 0.071, 0.6398, 0.578], ["O", 0.1406, 0.6436, 0.4335], ["O", 0.5109, 0.7514, 0.5339], ["O", 0.5728, 0.2051, 0.4964], ["O", 0.2743, 0.206, 0.5855], ["P", 0.1493, 0.201, 0.7642], ["O", 0.0791, 0.28, 0.6748], ["P", 0.8699, 0.389, 0.4715], ["Ca", 0.4547, 0.5183, 0.9346], ["N", 0.4668, 0.8489, 0.8236], ["Ca", 0.0735, 0.8943, 0.6444], ["O", 0.7205, 0.2225, 0.5926], ["O", 0.5022, 0.7876, 0.699], ["O", 0.6067, 0.9918, 0.862], ["O", 0.1769, 0.1664, 0.9926], ["Ca", 0.3383, 0.3864, 0.6079], ["N", 0.9752, 0.8023, 0.957], ["O", 0.973, 0.133, 0.879], ["O", 0.929, 0.7289, 0.5287], ["O", 0.0558, 0.5104, 0.8189], ["Ca", 0.828, 0.88, 0.4994], ["O", 0.5358, 0.7846, 0.6091], ["O", 0.5788, 0.2485, 0.8003], ["N", 0.6558, 0.6226, 0.9733], ["O", 0.34, 0.8507, 0.439], ["Ca", 0.1704, 0.1596, 0.9221], ["O", 0.8717, 0.4246, 0.5996], ["O", 0.8829, 0.1883, 0.6769], ["Ca", 0.7367, 0.7796, 0.6313], ["P", 0.4523, 0.925, 0.7055], ["O", 0.3904, 0.6919, 0.9115], ["O", 0.7208, 0.7404, 0.4646], ["P", 0.727, 0.5905, 0.9307], ["O", 0.4535, 0.385, 0.8845], ["O", 0.0135, 0.1687, 0.7358], ["Ca", 0.4827, 0.9901, 0.9232], ["P", 0.5581, 0.8322, 0.5666], ["O", 0.0551, 0.1752, 0.5704], ["O", 0.5369, 0.8366, 0.9549], ["P", 0.2068, 0.6859, 0.5836], ["Ca", 0.4898, 0.2082, 0.6934], ["O", 0.4566, 0.0643, 0.8139], ["P", 0.6025, 0.4812, 0.6545], ["O", 0.6364, 0.5365, 0.9035]]}, "structure_after_r2scan": {"lattice_angstrom": [[11.361, 0.0, 0.0], [0.0, 11.361, 0.0], [0.0, 0.0, 34.119]], "sites_fractional": [["Ge", 0.9721, 0.9871, 0.4174], ["Ge", 0.2614, 0.2666, 0.4164], ["Ge", 0.0364, 0.5374, 0.4181], ["Ge", 0.2438, 0.7471, 0.4103], ["Ge", 0.4482, 0.9566, 0.4188], ["Ge", 0.7445, 0.2394, 0.4062], ["Ge", 0.4684, 0.4805, 0.4208], ["Ge", 0.7566, 0.7626, 0.4175], ["Ge", 0.127, 0.3814, 0.3753], ["Ge", 0.3679, 0.1203, 0.3765], ["Ge", 0.1173, 0.882, 0.3749], ["Ge", 0.3748, 0.6179, 0.3736], ["Ge", 0.6123, 0.3798, 0.3765], ["Ge", 0.8765, 0.1192, 0.3696], ["Ge", 0.6113, 0.8681, 0.3772], ["Ge", 0.8741, 0.6244, 0.3774], ["Ge", 0.0027, 0.2535, 0.3333], ["Ge", 0.2471, 1.0, 0.3332], ["Ge", 0.9968, 0.7494, 0.3342], ["Ge", 0.248, 0.4995, 0.3322], ["Ge", 0.498, 0.2451, 0.3346], ["Ge", 0.7416, 0.9929, 0.3335], ["Ge", 0.4972, 0.7457, 0.333], ["Ge", 0.7485, 0.4977, 0.3351], ["Ge", 0.125, 0.125, 0.2914], ["Ge", 0.375, 0.375, 0.2914], ["Ge", 0.125, 0.625, 0.2914], ["Ge", 0.375, 0.875, 0.2914], ["Ge", 0.625, 0.125, 0.2914], ["Ge", 0.875, 0.375, 0.2914], ["Ge", 0.625, 0.625, 0.2914], ["Ge", 0.875, 0.875, 0.2914], ["Ge", 0.0, 0.0, 0.2497], ["Ge", 0.25, 0.25, 0.2497], ["Ge", 0.0, 0.5, 0.2497], ["Ge", 0.25, 0.75, 0.2497], ["Ge", 0.5, 0.0, 0.2497], ["Ge", 0.75, 0.25, 0.2497], ["Ge", 0.5, 0.5, 0.2497], ["Ge", 0.75, 0.75, 0.2497], ["Ge", 0.125, 0.375, 0.2081], ["Ge", 0.375, 0.125, 0.2081], ["Ge", 0.125, 0.875, 0.2081], ["Ge", 0.375, 0.625, 0.2081], ["Ge", 0.625, 0.375, 0.2081], ["Ge", 0.875, 0.125, 0.2081], ["Ge", 0.625, 0.875, 0.2081], ["Ge", 0.875, 0.625, 0.2081], ["Ge", 0.0, 0.25, 0.1665], ["Ge", 0.25, 0.0, 0.1665], ["Ge", 0.0, 0.75, 0.1665], ["Ge", 0.25, 0.5, 0.1665], ["Ge", 0.5, 0.25, 0.1665], ["Ge", 0.75, 0.0, 0.1665], ["Ge", 0.5, 0.75, 0.1665], ["Ge", 0.75, 0.5, 0.1665], ["Ge", 0.125, 0.125, 0.1249], ["Ge", 0.375, 0.375, 0.1249], ["Ge", 0.125, 0.625, 0.1249], ["Ge", 0.375, 0.875, 0.1249], ["Ge", 0.625, 0.125, 0.1249], ["Ge", 0.875, 0.375, 0.1249], ["Ge", 0.625, 0.625, 0.1249], ["Ge", 0.875, 0.875, 0.1249], ["Ge", 0.9992, 0.9996, 0.0841], ["Ge", 0.2574, 0.2467, 0.0827], ["Ge", 0.998, 0.5001, 0.0858], ["Ge", 0.257, 0.7484, 0.0815], ["Ge", 0.5047, 0.9967, 0.0825], ["Ge", 0.7535, 0.2477, 0.0826], ["Ge", 0.4994, 0.4999, 0.0817], ["Ge", 0.755, 0.7485, 0.0841], ["Ge", 0.1234, 0.3771, 0.047], ["Ge", 0.385, 0.1216, 0.0393], ["Ge", 0.1291, 0.8812, 0.0437], ["Ge", 0.3846, 0.627, 0.0364], ["Ge", 0.6232, 0.368, 0.0407], ["Ge", 0.8763, 0.1198, 0.0406], ["Ge", 0.6405, 0.8779, 0.0422], ["Ge", 0.8825, 0.6266, 0.0429], ["Ge", 0.023, 0.2347, 0.0058], ["Ge", 0.2343, 0.0187, 0.0001], ["Ge", 0.0209, 0.743, 0.0041], ["Ge", 0.2175, 0.5172, 0.0039], ["Ge", 0.5335, 0.22, 0.9962], ["Ge", 0.7324, 0.0234, 0.996], ["Ge", 0.5399, 0.7477, 0.9973], ["Ge", 0.7343, 0.5191, 0.0048], ["N", 0.1908, 0.3716, 0.7286], ["P", 0.7608, 0.5201, 0.5911], ["O", 0.4438, 0.9362, 0.5737], ["O", 0.1533, 0.0173, 0.6075], ["Ca", 0.6018, 0.4085, 0.8566], ["Ca", 0.7219, 0.1445, 0.863], ["P", 0.1538, 0.4702, 0.9202], ["O", 0.1715, 0.7601, 0.8659], ["Ca", 0.9037, 0.356, 0.808], ["O", 0.5002, 0.0152, 0.4653], ["O", 0.896, 0.3085, 0.5055], ["O", 0.5922, 0.944, 0.7909], ["O", 0.569, 0.6984, 0.8275], ["O", 0.8018, 0.9545, 0.9531], ["O", 0.7189, 0.3738, 0.7708], ["O", 0.6999, 0.0404, 0.497], ["O", 0.9513, 0.9091, 0.8996], ["O", 0.8034, 0.8406, 0.7519], ["O", 0.4726, 0.3077, 0.9561], ["P", 0.4447, 0.7279, 0.8151], ["O", 0.0316, 0.5242, 0.9271], ["O", 0.3657, 0.3701, 0.4338], ["P", 0.2137, 0.3574, 0.6825], ["Ca", 0.7444, 0.8107, 0.8159], ["O", 0.6748, 0.5115, 0.5569], ["O", 0.9138, 0.5501, 0.773], ["Ca", 0.979, 0.6931, 0.8949], ["O", 0.755, 0.4578, 0.4788], ["O", 0.8252, 0.973, 0.8452], ["Ca", 0.1732, 0.855, 0.8056], ["O", 0.8686, 0.8709, 0.4241], ["O", 0.5936, 0.4641, 0.6943], ["P", 0.4506, 0.2663, 0.9113], ["O", 0.5096, 0.2971, 0.5774], ["O", 0.0496, 0.9753, 0.8376], ["O", 0.7746, 0.4825, 0.9527], ["O", 0.2895, 0.945, 0.6716], ["O", 0.9788, 0.0214, 0.4665], ["O", 0.1842, 0.2056, 0.4533], ["P", 0.4961, 0.9666, 0.8214], ["O", 0.7849, 0.9013, 0.6828], ["P", 0.8474, 0.8093, 0.71], ["O", 0.3616, 0.1675, 0.9104], ["P", 0.3514, 0.7427, 0.737], ["O", 0.2583, 0.9878, 0.9517], ["O", 0.4714, 0.487, 0.6333], ["O", 0.9773, 0.4755, 0.4636], ["O", 0.6581, 0.8526, 0.5756], ["O", 0.9406, 0.426, 0.7001], ["O", 0.3499, 0.6472, 0.8391], ["O", 0.2171, 0.4762, 0.6622], ["P", 0.6924, 0.2428, 0.7728], ["O", 0.1328, 0.3527, 0.897], ["O", 0.5319, 0.1412, 0.6314], ["Ca", 0.7705, 0.5125, 0.7232], ["O", 0.784, 0.3425, 0.8603], ["O", 0.1386, 0.6477, 0.993], ["O", 0.2591, 0.5646, 0.5835], ["Ca", 0.3588, 0.048, 0.6194], ["O", 0.0116, 0.0192, 0.9615], ["O", 0.0939, 0.6692, 0.7851], ["N", 0.4206, 0.6844, 0.7712], ["O", 0.7975, 0.6892, 0.6969], ["O", 0.1013, 0.314, 0.7943], ["O", 0.9831, 0.2701, 0.959], ["P", 0.9411, 0.7263, 0.5777], ["Ca", 0.0897, 0.5729, 0.7231], ["O", 0.9816, 0.8095, 0.7055], ["O", 0.4186, 0.2302, 0.7521], ["Ca", 0.9074, 0.3681, 0.9109], ["O", 0.7788, 0.6672, 0.9104], ["N", 0.2366, 0.447, 0.9575], ["O", 0.9134, 0.7076, 0.8275], ["Ca", 0.0577, 0.1704, 0.4982], ["Ca", 0.3296, 0.888, 0.52], ["N", 0.2982, 0.8757, 0.7444], ["N", 0.2301, 0.5508, 0.8897], ["O", 0.8296, 0.6428, 0.5855], ["P", 0.9355, 0.9213, 0.9469], ["P", 0.5897, 0.2351, 0.6062], ["Ca", 0.8955, 0.2384, 0.6041], ["P", 0.945, 0.003, 0.8629], ["O", 0.9393, 0.8049, 0.6133], ["O", 0.7874, 0.1762, 0.794], ["O", 0.6562, 0.1881, 0.7341], ["O", 0.3766, 0.2909, 0.8217], ["O", 0.6619, 0.1187, 0.4292], ["O", 0.5083, 0.5529, 0.4616], ["Ca", 0.6181, 0.6324, 0.5054], ["N", 0.6311, 0.1198, 0.9731], ["O", 0.198, 0.7414, 0.6206], ["P", 0.2711, 0.6791, 0.8782], ["Ca", 0.6689, 0.9863, 0.7309], ["O", 0.3134, 0.2792, 0.6669], ["O", 0.8603, 0.3144, 0.4336], ["O", 0.5701, 0.2373, 0.893], ["P", 0.9724, 0.2978, 0.6925], ["P", 0.1592, 0.105, 0.5734], ["O", 0.2117, 0.755, 0.5464], ["O", 0.6247, 0.3281, 0.6407], ["Ca", 0.3563, 0.6481, 0.6482], ["O", 0.2715, 0.6598, 0.7141], ["O", 0.1941, 0.0448, 0.5347], ["P", 0.9859, 0.6132, 0.8057], ["N", 0.6967, 0.5449, 0.6323], ["Ca", 0.6772, 0.3246, 0.5293], ["O", 0.4674, 0.0157, 0.7084], ["Ca", 0.2227, 0.4077, 0.8387], ["P", 0.4392, 0.2114, 0.7943], ["P", 0.6101, 0.1017, 0.4723], ["O", 0.0488, 0.638, 0.5785], ["O", 0.141, 0.6461, 0.4347], ["O", 0.4913, 0.7567, 0.5381], ["O", 0.5701, 0.2193, 0.4869], ["O", 0.254, 0.1969, 0.5846], ["P", 0.1444, 0.2562, 0.7553], ["O", 0.0913, 0.2927, 0.6665], ["P", 0.8684, 0.3926, 0.4721], ["Ca", 0.4125, 0.5358, 0.9332], ["N", 0.4015, 0.8614, 0.8256], ["Ca", 0.0918, 0.8816, 0.6519], ["O", 0.7047, 0.2019, 0.5862], ["O", 0.4383, 0.7943, 0.7009], ["O", 0.5495, 0.0009, 0.8605], ["O", 0.1617, 0.1609, 0.9969], ["Ca", 0.3265, 0.3807, 0.5994], ["N", 0.9638, 0.79, 0.9584], ["O", 0.9446, 0.1257, 0.8808], ["O", 0.9273, 0.7826, 0.5387], ["O", 0.0212, 0.5184, 0.8358], ["Ca", 0.8345, 0.8969, 0.4958], ["O", 0.5016, 0.7596, 0.6148], ["O", 0.5795, 0.232, 0.8035], ["N", 0.6408, 0.6288, 0.9768], ["O", 0.3405, 0.8516, 0.4394], ["Ca", 0.1415, 0.1579, 0.9272], ["O", 0.8483, 0.4211, 0.5903], ["O", 0.884, 0.2295, 0.6694], ["Ca", 0.7164, 0.7681, 0.6341], ["P", 0.37, 0.9243, 0.7065], ["O", 0.3566, 0.73, 0.9077], ["O", 0.7225, 0.7495, 0.4665], ["P", 0.6986, 0.5888, 0.9331], ["O", 0.4117, 0.3823, 0.8918], ["O", 0.0016, 0.2366, 0.7324], ["Ca", 0.4141, 0.937, 0.915], ["P", 0.5259, 0.8256, 0.5756], ["O", 0.0392, 0.1661, 0.5665], ["O", 0.5027, 0.8397, 0.9604], ["P", 0.1882, 0.6771, 0.5809], ["Ca", 0.4964, 0.2351, 0.6941], ["O", 0.4176, 0.0774, 0.806], ["P", 0.5934, 0.4657, 0.6499], ["O", 0.6008, 0.5366, 0.9082]]}, "definitions": "The barrier for holes is the channel's valence edge less the insulator's, and that for electrons is the insulator's conduction edge less the channel's. By our own rule, the glass's valence edge passes over one filled level for every 20 anions, which in oxides usually puts it 0.2 to 0.7 eV under the highest, and with nitrogen can put it further. Its conduction edge passes over up to as many empty levels that are spread over fewer than ten atoms.", "run_times": ["r²SCAN and HSE06 on the channel's crystal in our DFT code (8 atoms): 44 s on 16 vCPUs (Intel Xeon).", "melt, quench and vibrations of the glass with PET-MAD, 6 runs (112 atoms): 1,315 to 1,462 s each on 4 vCPUs (Intel Xeon).", "r²SCAN relaxation of the glass in our DFT code, 6 runs (112 atoms): 296 to 621 s each on 16 vCPUs (AMD EPYC, Intel Xeon).", "levels of the glass in our DFT code, once with HSE06 and twice with dielectric-dependent PBE0, 6 runs (112 atoms): 212 to 486 s each on 16 vCPUs (AMD EPYC).", "melt and quench of the insulator on the channel with PET-MAD, 10 runs (242 atoms): 621 to 2,629 s each on 16 vCPUs (AMD EPYC, Intel Xeon).", "r²SCAN relaxation of the stack in our DFT code, 10 runs (242 atoms): 338 to 1,122 s each on 16 vCPUs (AMD EPYC, Intel Xeon)."]}